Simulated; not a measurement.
{"formula": "Li3Cr2PaTe6", "space_group": "C2/m", "property": "electric field gradients and quadrupole couplings", "method": {"name": "r²SCAN+rVV10", "program": "dft", "known_error": "In our tests on 74 crystals, none a known magnet or with a U, 83 quadrupole couplings lay typically 10% from the measured ones, but small ones can be far off, and in four salts with nearly degenerate d orbitals Fe's Mössbauer splittings were mostly 1.6 to 3 times too large."}, "notes": ["The gradients are for atoms at rest. Vzz is the tensor's principal value of largest size. A coupling is the size of eQVzz/h, for the isotope's tabulated quadrupole moment Q (Stone, IAEA, INDC(NDS)-0833, 2021). A site's number counts its element's sites in the structure's order.", "Spin–orbit coupling is left out, which can move the gradients at and beside Pa and Te. In our tests it moved some heavy elements' by next to nothing, and Bi's in Bi₂Se₃ by over half.", "The gradients are those of the magnetic state, whose order, uneven filling of the orbitals or slight distortion can give a site a gradient or an asymmetry that the structure's symmetry forbids. Where it makes a site's atoms differ, the largest is given. An NQR line leaves out the hyperfine field of that order, which would split it.", "The remaining notes are on the crystal's structure and ground state.", "Few compounds of Pa have been made, so a missing competing phase is likelier than usual.", "A partly filled 5f shell has several states in r²SCAN, and a calculation can end in one that is up to 0.1 eV per atom above the lowest, with another gap and another ranking of the magnetic orders. In our tests, r²SCAN's volumes for metals with moments on uranium, plutonium or americium ran from 6% too small to 15% too large.", "The ground state's moments on protactinium are the spins alone, without the orbital moments that spin–orbit coupling brings. The real moments on protactinium, and their order, may be quite different, and in many such metals they vanish.", "DFT can miss strong correlation in the 5f bands of protactinium, so the real states at the Fermi level may be quite different.", "r²SCAN+rVV10 can give a metal moments that are too large, or that the real one lacks, and can choose the wrong order.", "r²SCAN puts the magnetic metals Cr, Fe and Co too low in energy beside many of their compounds, so this crystal's energy above the hull may be too high."], "caution": "Some of these results are doubtful; see the notes after them.", "values": {"sites": {"Li1": {"Vzz_1e21_V_per_m2": -0.05, "asymmetry": 0.56, "Vzz_axis": "towards a neighbouring Te", "isotope": "7Li", "quadrupole_coupling_size_MHz": 0.047, "highest_NQR_line_MHz": 0.025}, "Li2": {"Vzz_1e21_V_per_m2": 0.02}, "Cr": {"Vzz_1e21_V_per_m2": -0.39, "asymmetry": 0.36, "isotope": "53Cr", "quadrupole_coupling_size_MHz": 1.42, "highest_NQR_line_MHz": 0.728}, "Pa": {"Vzz_1e21_V_per_m2": null}, "Te1": {"Vzz_1e21_V_per_m2": -16.5, "asymmetry": 0.24}, "Te2": {"Vzz_1e21_V_per_m2": -16.5, "asymmetry": 0.24}}}, "structure": {"cell": {"a": 7.132, "b": 12.335, "c": 7.309, "beta": 108.87}, "sites": [["Li", "2a", 0, 0, 0], ["Li", "4g", 0, 0.3395, 0], ["Cr", "4h", 0, 0.1674, 0.5], ["Pa", "2d", 0, 0.5, 0.5], ["Te", "4i", 0.2276, 0, 0.7413], ["Te", "8j", 0.2431, 0.1761, 0.2578]], "relaxed_in": "r²SCAN+rVV10", "starting_structure": "a calculated one from the Alexandria database"}, "ground_state": {"method": "r²SCAN+rVV10", "program": "dft", "energy_above_hull_meV_per_atom": 31, "magnetic_order": "ferromagnetic", "kind_of_order_is_decided_in_this_method": false}, "notes_on_the_results": {"notes": ["In 10²¹ V/m², Vzz comes out as −0.57 (asymmetry 0.55) at Pa. That isn't given as a value, since the f shell may be partly filled, and this calculation can't be relied on for which of its orbitals are filled.", "At Cr, Te1 and Te2, a coarser mesh of k-points may change the gradient by up to a quarter, or by 0.04 × 10²¹ V/m² where it is small.", "At Li2 the asymmetry comes out as 0.11, with Vzz at 79° to its shortest bond (to Te), and 7Li's coupling and highest NQR line as 0.023 and 0.012 MHz. Only Vzz is given as a value, and it shows only that the gradient is near zero, since in a metal so small a one may be mostly the k-mesh's noise.", "The remaining notes are on the crystal's structure and ground state.", "The magnetic order is undecided, since the lowest states are too close to rank with confidence."]}, "run_times": {"this_property": ["r²SCAN+rVV10 single point with electric field gradients, 2 runs (12 atoms, spin-polarised): 95 s (288 k-points) and 1.8 min (648 k-points) on 16 vCPUs."]}}